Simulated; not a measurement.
{"step": "Si3H8* → SiH3SiHSiH3* + H*", "covered_by": "Ni*, 18 in the cell, or 15.6 a nm²", "face": "NiSi₂(111)", "about": "Part of a network of reactions for the thermal atomic layer deposition of NiSi2 on itself. The slab was cut from the crystal at rev-vdW-DF2's lattice (a = 5.437 Å), and is 10.9 Å thick, with its lowest 50% of atoms held and Si outermost. In rev-vdW-DF2 it had the lowest surface energy of 18 endings of 9 low-index faces that aren't polar, each in its smallest cell, at chemical potentials midway between those of the film's equilibria with its two neighbouring solids. In rev-vdW-DF2's tests of this slab with Cl, CO and an adatom, a finer k-mesh than the energies' moved an energy of adsorption by up to 0.02 eV (2.5%), a wider cell (where the site was the same) by 0.009 eV (1.1%), and more held layers by 0.01 eV (1.2%), where the percentages are of those energies' mean size.", "method": "Plane-wave PAW DFT in our DFT code. rev-vdW-DF2 made the structures and vibrations, from starts that learned potentials proposed, and r²SCAN+rVV10, optB88-vdW and RPBE are single points on those structures. optB88-vdW is close kin to rev-vdW-DF2, so their agreement shows little. RPBE has no dispersion, so it binds large fragments too weakly, to the slab and to each other. A star marks what is adsorbed. Energies are electronic, with no zero-point energy unless they say so. PET-MAD ran with D3 dispersion. The slab is Ni36Si72, with its lowest 54 atoms held, in a cell of 1.15 nm² by 30 Å, with a dipole correction. Its k-mesh is 2×2 shifted for structures and 3×3 shifted for energies, which are extrapolated from a Gaussian smearing of 0.2 eV. Each energy had a search for lower electronic states. rev-vdW-DF2's also tested for a magnet, and the other methods have spin only where it found one. But r²SCAN+rVV10, which favours magnets, was tried with spin on this layer in any case. In a bond or a structure the slab's atoms are marked (s) and the layer's (l), and z is from the slab's highest atom under the layer alone. Atoms count as bonded within 1.22 times the sum of their covalent radii plus 0.1 Å, and hollows of different stacking aren't told apart. Wavenumbers are with the slab held still, so by the reduced mass the stretch of a bond to one of its atoms is too low, by up to about half where that atom is much the lighter. The layer is held still too, so the stretch of a heavy atom's bond to one of its light atoms can be several times too low. The layer serves as the surface. Its atoms stay near their places in the lowest arrangement found in which all touch the slab, and none of the slab's moves by over about 1.8 Å. Each energy is taken against that layer alone. Whatever the equation names is added to the whole layer. Whether such a layer would form, or last at a process's temperature, isn't tested here. Each reactant and product is at its lowest found, in a cell of its own with the whole layer.", "the_layer_alone_in_rev-vdW-DF2": {"copies_by_their_bonds": {"Ni to 3 Ni and 4 Si": 9, "Ni to 1 Ni and 3 Si": 9}, "contacts_of_bonding_length_between_copies": {"Ni–Ni": 27}, "it_rebuilds_the_face": "It moves atoms of the slab by up to about 1.4 Å."}, "search": "The learned potential PET-MAD began 18 scans and 40 guesses with the bonds half made, and refined the lowest. Another search began from a low pose of Si3H8* that DFT had relaxed, and DFT also tried pulling that apart. DFT tried only the lowest few paths, and a lower one may exist. Moves between sites are taken to be faster than the step.", "known_errors": ["Against 15 barriers of small molecules on Ru, Rh, Ir and NiAl, derived from measurements (three are those of functionals that match molecular beams, one of them RPBE), the mean absolute error was 0.41 eV (46% of the mean size) in rev-vdW-DF2, 0.50 (55%) in r²SCAN+rVV10, 0.35 (39%) in optB88-vdW and 0.16 (18%) in RPBE. On average rev-vdW-DF2 put the 7 from the gas 0.56 eV (77%) too low, the 5 splittings on the surface 0.29 eV (31%) too low and the 3 recombinations 0.28 eV (22%) too high. In rev-vdW-DF2, 29 differences between them of over 0.2 eV (0.87 on average) were 58% off, and 86% had the right sign. So rev-vdW-DF2 missed our pass mark (0.2 eV and 25%, with differences under 50% off and 85% right in sign). RPBE met it. Trends between faces are barely tested. No measured case had a halogen, a precursor or a large ligand, or was on Mo or a silicide.", "That check is of clean faces. Among spectators only two values were checked, water's binding among O on Ru and CO's barrier to burning among O on Rh (with 0.44 of a layer, against the measured 0.5), and the mean absolute error was 0.18 eV (20% of the mean size) in rev-vdW-DF2, 0.33 (37%) in r²SCAN+rVV10, 0.18 (21%) in optB88-vdW and 0.27 (30%) in RPBE. These are too few for a pass.", "A lower arrangement may exist. A fragment that is no step's reactant has seldom had such a start.", "Of 161 random states and tops on covered faces, a search twice as long from another seed found one lower by over 0.1 eV for 29 (18%), by 1.12 eV at most, and only a higher one for 25. It found one for 1 of the 2 that had none.", "In 14 random cases with no spin in the narrower cells, VASP's r²SCAN+rVV10 gave the saddles' heights over their two ends within 0.008 eV of this program's on average (1.0% of their mean size), and 0.04 eV at worst."], "outcome": "The top is a saddle that was converged on DFT's forces, with a negative curvature along its mode. DFT relaxations from its two sides gave the structures before and after it. Those could stop at 0.05 eV/Å, so either may be a shelf and no true minimum.", "top_above_the_reactants_eV": {"covered": {"rev-vdW-DF2": 0.51, "r²SCAN+rVV10": 0.59, "optB88-vdW": 0.41, "RPBE": 0.45, "range": "0.18 eV, 37% of their mean size (0.18 eV without RPBE)"}, "clean": {"rev-vdW-DF2": 0.5, "r²SCAN+rVV10": 0.52, "optB88-vdW": 0.55, "RPBE": 0.6}}, "top_above_the_free_molecule_eV": {"covered": {"rev-vdW-DF2": -2.8, "r²SCAN+rVV10": -3.32, "optB88-vdW": -2.45, "RPBE": -1.34, "range": "1.98 eV, 80% of their mean size (0.87 eV without RPBE)", "signs": "agree"}, "clean": {"rev-vdW-DF2": -0.03, "r²SCAN+rVV10": 0.01, "optB88-vdW": -0.09, "RPBE": 0.9}}, "top_above_the_products_eV": {"covered": {"rev-vdW-DF2": 0.09, "r²SCAN+rVV10": 0.46, "optB88-vdW": -0.24, "RPBE": 0.04, "range": "0.70 eV, 337% of their mean size (0.70 eV without RPBE)"}, "clean": {"rev-vdW-DF2": 1.26, "r²SCAN+rVV10": 1.51, "optB88-vdW": 1.29, "RPBE": 1.34}}, "reaction_energy_eV": {"clean": {"rev-vdW-DF2": -0.76, "r²SCAN+rVV10": -0.99, "optB88-vdW": -0.74, "RPBE": -0.73}}, "rise_of_the_top_from_the_clean_face_eV": {"rev-vdW-DF2": -2.76, "r²SCAN+rVV10": -3.33, "optB88-vdW": -2.36, "RPBE": -2.24, "range": "1.09 eV, 41% of their mean size (0.97 eV without RPBE)", "signs": "agree"}, "rates": {"about": "By transition-state theory, at kT/h over the highest in free energy of the top and the two sides, with no tunnelling, diffusion or count of equivalent paths. Where two fragments meet, a constant is per site, and is to be multiplied by both coverages. The adsorbate's atoms vibrate harmonically on a rigid slab, with imaginary modes and those under 50 cm⁻¹ raised to that, which understates the entropy of what is loosely bound. They leave out the layer's own vibrations and the entropy of its arrangements.", "°C": [200, 300, 400], "forward": {"rev-vdW-DF2_zero_point_change_to_the_top_eV": -0.01, "rev-vdW-DF2_prefactor_over_the_top_at_300_°C_per_s": "3.4e+13", "log10_rate_constant_per_s": {"rev-vdW-DF2": [8.2, 9.1, 9.7], "r²SCAN+rVV10": [7.3, 8.4, 9.2], "optB88-vdW": [5.7, 7.0, 7.9], "RPBE": [8.3, 9.1, 9.7], "range": [2.6, 2.1, 1.8], "range_without_RPBE": [2.5, 2.1, 1.8]}}, "backward": {"rev-vdW-DF2_zero_point_change_to_the_top_eV": -0.01, "rev-vdW-DF2_prefactor_over_the_top_at_300_°C_per_s": "8.3e+13", "log10_rate_constant_per_s": {"rev-vdW-DF2": [13.0, 13.1, 13.1], "r²SCAN+rVV10": [9.0, 10.0, 10.6], "optB88-vdW": [13.0, 13.1, 13.1], "RPBE": [13.0, 13.1, 13.1], "range": [4.0, 3.1, 2.5], "range_without_RPBE": [4.0, 3.1, 2.5]}}, "from_the_gas": {"about": "Of an ideal gas that is trapped at every collision, and then either leaves or takes this step, on 15 sites a nm².", "collisions_per_site_and_s_at_10_Pa": [8400.0, 7600.0, 7000.0], "log10_chance_per_collision": {"rev-vdW-DF2": [0.0, 0.0, 0.0], "r²SCAN+rVV10": [0.0, 0.0, 0.0], "optB88-vdW": [0.0, 0.0, 0.0], "RPBE": [0.0, 0.0, 0.0], "range": [0.0, 0.0, 0.0], "range_without_RPBE": [0.0, 0.0, 0.0]}}}, "in_rev-vdW-DF2": {"apart": {"Si3H8*": "Si to 3 Ni and 1 Si; H to 1 Ni (×4); Si to 1 Ni; Si to 2 Ni and 1 Si", "H*": "H to 1 Ni and 1 Si", "SiH3SiHSiH3*": "Si to 4 Ni and 1 Si; H to 1 Ni (×4); Si to 5 Ni and 1 Si; Si to 1 Ni"}, "along_the_path": {"before": {"eV_against_the_top_on_the_structures_mesh": -0.06, "parting_Si5–H6_Å": 1.89, "bonded": "Si to 1 Ni (×2); H to 1 Ni (×4); Si to 3 Ni and 1 Si"}, "top": {"eV_against_the_top_on_the_structures_mesh": 0.0, "parting_Si5–H6_Å": 2.57, "bonded": "Si to 1 Ni (×2); H to 1 Ni (×4); Si to 3 Ni and 1 Si"}, "after": {"eV_against_the_top_on_the_structures_mesh": -0.02, "parting_Si5–H6_Å": 2.86, "bonded": "Si to 1 Ni (×2); H to 1 Ni (×3); Si to 3 Ni and 1 Si; H to 1 Ni and 1 Si"}}, "at_the_top": {"bonds_to_the_slab_Å": {"Si1–Ni(l)": [2.43], "H2–Ni(l)": [1.56], "Si5–Ni(l)": [2.33, 2.36, 2.73], "Si5–Si(s)": [2.72], "H6–Ni(l)": [1.5], "H7–Ni(l)": [1.55], "Si8–Ni(l)": [2.45], "H11–Ni(l)": [1.55]}, "own_bonds_Å": {"Si1–H2": 1.68, "Si1–H3": 1.5, "Si1–H4": 1.5, "Si1–Si5": 2.37, "Si5–H7": 1.73, "Si5–Si8": 2.4, "Si8–H9": 1.5, "Si8–H10": 1.5, "Si8–H11": 1.68}, "bader_charge_e": -0.03, "bader_charges_e": {"Si1": 1.76, "Si5": 0.59, "Si8": 1.74}, "work_function_eV": {"the_layer_alone": 4.96, "with_it": 4.93}, "wavenumbers_cm-1": "223i 73 78 101 137 156 179 184 227 264 349 393 427 435 450 476 661 669 708 710 878 890 1008 1183 1203 1619 1628 1665 1811 2094 2111 2125 2132", "structure_Å": "Si1 0.00 0.00 2.91; H2 1.25 -0.83 2.17; H3 -0.34 -1.07 3.90; H4 0.81 1.05 3.60; Si5 -1.96 0.94 1.95; H6 -1.07 3.35 1.84; H7 -2.82 -0.55 2.09; Si8 -3.80 2.19 2.83; H9 -4.55 1.36 3.84; H10 -3.30 3.43 3.52; H11 -5.20 2.85 2.17; Ni(l) 0.77 -0.64 0.70; Si(s) -3.08 1.57 -0.44; Ni(l) -1.11 0.44 -0.59; Ni(l) -3.05 -0.63 0.56; Ni(l) -1.15 2.61 0.54; Ni(l) -4.87 2.63 0.67"}}, "notes": ["Si3H8* is bound differently on the clean face (no bond to the slab), so the two faces' values are of unlike states.", "The two faces' tops are bound in unlike ways, so their difference includes a change of path.", "Where a top lies below the reactants or the products, the barrier is only the rise to the higher of those."], "doubts": ["Some of these results are doubtful; see the notes after them."], "notes_on_the_results": {"doubts": ["On PET-MAD 40 of 112 starts of Si3H8* broke up, so it may split as it lands. Its state is only the lowest that stayed whole.", "SiH3SiHSiH3* moves an atom of the slab or the layer by 1.13 Å, so it doesn't simply lie on the face as that was cut.", "In rev-vdW-DF2 2 of 4 starts of SiH3SiHSiH3* didn't stay as they were. The lowest of those became SiH3SiH* + SiH3*, 0.98 eV below the given state, which may be short-lived."]}, "run_times": ["a search for a fragment's layers with the learned potential PET-MAD (135 atoms): 3,081 s on 16 vCPUs (AMD EPYC).", "anneals by molecular dynamics, and relaxations with a learned potential, and not DFT (126 atoms): 50 s on one shared H100.", "relaxations with a learned potential, and not DFT (126 atoms): 1 s on one shared H100.", "rev-vdW-DF2 relaxation of a slab in our DFT code, 3 runs (126 atoms): 131 to 209 s each on 16 vCPUs (AMD EPYC).", "rev-vdW-DF2 single point on a slab in our DFT code, with a search for lower electronic states, 4 runs (126 to 137 atoms): 41 to 895 s each on 16 vCPUs (AMD EPYC, Intel Xeon).", "a search for a fragment's poses with the learned potential PET-MAD (137 atoms): 1,425 s on 16 vCPUs (AMD EPYC).", "a search for a step's saddles with the learned potential PET-MAD, 2 runs (137 atoms): 3,147 to 3,662 s each on 16 vCPUs (AMD EPYC, Intel Xeon).", "rev-vdW-DF2 search for a saddle and its ends in our DFT code, with the learned potential PET-MAD choosing the steps, 3 runs (137 atoms): 355 to 7,419 s each on 16 vCPUs (AMD EPYC, Intel Xeon).", "r²SCAN+rVV10 single point on a slab in our DFT code, with a search for lower electronic states, 2 runs (126 to 137 atoms): 415 to 452 s each on 16 vCPUs (Intel Xeon).", "optB88-vdW single point on a slab in our DFT code, with a search for lower electronic states, 2 runs (126 to 137 atoms): 98 to 110 s each on 16 vCPUs (Intel Xeon).", "RPBE single point on a slab in our DFT code, with a search for lower electronic states, 2 runs (126 to 137 atoms): 41 to 60 s each on 16 vCPUs (AMD EPYC).", "r²SCAN+rVV10 single point on a slab in our DFT code, with a search for lower electronic states, 2 runs (126 to 137 atoms): 729 to 832 s each on 32 vCPUs (Intel Xeon).", "rev-vdW-DF2 force constants of an adsorbate by finite differences in our DFT code, 2 runs (137 atoms): 521 to 2,295 s each on 16 vCPUs (AMD EPYC, Intel Xeon)."]}